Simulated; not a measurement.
{"formula": "MgSn2Se4", "space_group": "C2", "property": "relaxed structure and formation energy", "method": {"name": "r²SCAN+rVV10", "program": "dft"}, "notes": ["A learned potential took the relaxation's first steps, and DFT finished it. No distortion of lower symmetry was looked for, except any that an order of spins or orbitals brings, so the crystal may be unstable against one.", "The values with spin–orbit coupling rest on a further run, with no atom moved. All the others leave it out.", "The hull is built from a list of measured and predicted phases of these elements, in the same method. Most of those were relaxed by a learned potential and then loosely by DFT, which in a few left the potential's cell as it was.", "A label such as Sn1 counts that element's sites, in the structure's order.", "The formation energy is relative to hcp Mg, grey Sn and trigonal Se.", "Our list of phases has no other structure of this formula, so none was compared."], "caution": "Some of these results are doubtful; see the notes after them.", "values": {"formation_energy_eV_per_atom": -0.617, "energy_above_hull_meV_per_atom": 130, "cohesive_energy_eV_per_atom": 3.41, "band_gap_eV": 0.86, "gap_is_direct": false, "least_direct_gap_eV": 1.2, "density_g_per_cm3": 4.66, "volume_Å3_per_atom": 29.39, "magnetic_order": "none", "formation_energy_with_spin_orbit_eV_per_atom": -0.613, "band_gap_with_spin_orbit_eV": 0.84, "least_direct_gap_with_spin_orbit_eV": 1.16, "dimensions_of_bonding": 3, "is_polar": true, "nearest_neighbours_Å": {"Sn–Se": 2.52, "Mg–Se": 2.56}, "neighbours": {"Mg": "4 Se (2 at 2.56 and 2 at 2.62 Å) [MgSe₄, with angles of 94, 110, 115 and 136°]", "Sn1": "6 Se (2 at 2.82, 2 at 2.92 and 2 at 3.47 Å)", "Sn2": "4 Se (2 at 2.52 and 2 at 2.58 Å) [SnSe₄, with angles of 97, 104, 118 and 138°]", "Se1": "3 Sn (1 at 2.58, 1 at 2.82 and 1 at 3.47 Å) and 1 Mg at 2.62 Å", "Se2": "2 Sn at 2.52 and 2.92 Å and 1 Mg at 2.56 Å"}, "shortest_distances_of_other_pairs_Å": {"Sn–Sn": 3.92, "Mg–Sn": 3.98}, "lowest_mixture_of_other_formulas": [{"formula": "SnSe2", "space_group": "P-3m1", "share_of_atoms": 0.429, "formation_energy_eV_per_atom": -0.443, "structure_is_from": "the Materials Project"}, {"formula": "MgSe", "space_group": "Fm-3m", "share_of_atoms": 0.286, "formation_energy_eV_per_atom": -1.473, "structure_is_from": "the Materials Project"}, {"formula": "SnSe", "space_group": "Pnma", "share_of_atoms": 0.286, "formation_energy_eV_per_atom": -0.478, "structure_is_from": "the Materials Project"}], "energy_above_that_mixture_meV_per_atom": 130}, "structure": {"cell": {"a": 8.524, "b": 9.192, "c": 6.537, "beta": 126.54}, "sites": [["Mg", "2a", 0, 0, 0], ["Sn", "2a", 0, 0.444, 0], ["Sn", "2b", 0, 0.7532, 0.5], ["Se", "4c", 0.223, 0.6526, 0.9591], ["Se", "4c", 0.2285, 0.8954, 0.4506]], "relaxed_in": "r²SCAN+rVV10", "before_relaxation": {"source": "a calculated one from the Alexandria database", "space_group": "C2", "cell": {"a": 8.687, "b": 9.647, "c": 6.58, "beta": 127}, "sites": [["Mg", "2a", 0, 0, 0], ["Sn", "2a", 0, 0.4473, 0], ["Sn", "2b", 0, 0.7516, 0.5], ["Se", "4c", 0.2243, 0.6458, 0.9562], ["Se", "4c", 0.2245, 0.8881, 0.4463]]}}, "notes_on_the_results": {"notes": ["Through its 4 Se, Mg shares an edge with 1 Sn, and corners with 8 Sn. Through its 6 Se, Sn1 shares edges with 1 Mg and 2 Sn, and corners with 4 Mg and 6 Sn (Sn–Se–Sn 106 to 169°). Through its 4 Se, Sn2 shares edges with 2 Sn, and corners with 4 Mg and 2 Sn (Sn–Se–Sn 106°).", "No moments survive from a start with parallel spins.", "The band gap is indirect, from a point near k = (0.01, 1, 0.2) to the zone-boundary point k = (0, 0, 0.5). The least direct gap lies at the zone-boundary point k = (0, 1, 0). Here k is in the reciprocal axes of the conventional cell.", "At its size, the gap in r²SCAN+rVV10 is typically 20 to 40% too narrow, by our tests, and can be under half the real one."], "on_the_method": {"known_error": "On compounds with a large volume per atom in our tests, it missed measured formation enthalpies by 0.06 eV per atom and volumes by 1.7% on average. Its competing phases and elements may have used any of our builds. Put on one zero, their energies agreed within 0.13 meV per atom in nine of ten, but about one magnetic run in fifty ended in another state."}}, "run_times": {"relaxation_and_ground_state": ["The learned potential PET-MAD, first guess at the structure, which DFT may not use (7 atoms): 17 s on 4 vCPUs (AMD EPYC).", "r²SCAN+rVV10 single point, 3 runs (7 atoms): from 10 s (60 k-points) to 24 s (192 k-points) on 4 vCPUs (AMD EPYC), summing to 45 s.", "r²SCAN+rVV10 relaxation (7 atoms, 48 k-points, 10 steps): 40 s on 4 vCPUs (AMD EPYC).", "r²SCAN+rVV10 relaxation (7 atoms, 100 k-points, 7 steps): 11 s on 16 vCPUs (AMD EPYC).", "r²SCAN+rVV10 single point with band energies (7 atoms, 5×5×5 k-mesh, bands at 186 k-points): 20 s on 16 vCPUs (AMD EPYC).", "r²SCAN+rVV10 single point with band energies, 2 runs (7 atoms, 5×5×5 k-mesh): 13 s (bands at 10 k-points) and 18 s (bands at 39 k-points) on 4 vCPUs (AMD EPYC).", "r²SCAN+rVV10+SOC single point with band energies (7 atoms, 60 k-points, bands at 11 k-points): 9 s on 16 vCPUs (AMD EPYC).", "Together these used 20 vCPU-minutes."]}}